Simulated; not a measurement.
{"formula": "HfPtSi", "space_group": "Pnma", "property": "core-level shift in X-ray photoemission", "of": {"line": "Si 2p", "reference": "silicon, in space group 227"}, "method": {"name": "r²SCAN without spin–orbit coupling, with a core electron lifted to the Fermi level on one atom in a supercell of 48 atoms, and the valence electrons relaxed (ΔSCF). Our own script subtracts the reference crystal's result", "program": "VASP 6.6.1, with our DFT code and pydefect 0.10.1 for a charged supercell's images", "known_error": "In our tests on 43 lines of metals it missed the measured shifts by 0.3 eV on average, and Pd's and Pt's in intermetallics were about 0.6 too high."}, "notes": ["The reference is counted from its valence band's top, so the shift is higher than it would be from its Fermi level, by up to its gap. The reference's hole is corrected for its periodic images, and that is subtracted with it.", "A positive shift is a higher binding energy than the reference's. The initial-state part is from the level's depth in the ground state, and the screening part is positive where the hole is screened less well than in the reference. Satellites, vibrations and surfaces are left out.", "The level's depth is from the crystal's own cell, and the screening part from two runs of the supercell with the same settings, with the hole and without. There the hole's atom is a species of its own, and the others may have softer PAW files.", "The reference was calculated at its measured structure."], "caution": "Some of these results are doubtful; see the notes after them.", "structure": {"cell": {"a": 6.565, "b": 3.887, "c": 7.524}, "sites": [["Hf", "4c", 0.0251, 0.25, 0.177], ["Pt", "4c", 0.145, 0.25, 0.5656], ["Si", "4c", 0.2611, 0.25, 0.8776]], "relaxed_in": "r²SCAN", "starting_structure": "a measured one from the Crystallography Open Database"}, "values": {"binding_energy_from_the_fermi_level_eV": 99.29, "binding_energy_shift_eV": 0.5, "initial_state_part_eV": 0.55, "screening_part_eV": -0.05, "counted_from": "the Fermi level", "reference_counted_from": "the valence band's top"}, "ground_state": {"method": "r²SCAN", "program": "our DFT code", "energy_above_hull_meV_per_atom": 0, "magnetic_order": "none"}, "notes_on_the_results": {"notes": ["The supercell has few carriers with which to screen the hole, and its Fermi level rises by 0.2 eV, so the energy may be too high by up to that much."]}, "run_times": {"this_property": ["Our DFT code, r²SCAN DFPT permittivity and Born charges with their ground state (2 atoms, 9×9×9 k-mesh, further k-points of its own for the field's response): 3 s on 4 vCPUs (AMD EPYC).", "pydefect, image-charge correction: 2 s on 4 vCPUs (AMD EPYC).", "Its runs, timed or not, include those on its reference."]}}